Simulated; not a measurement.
{"formula": "Y2RuPd", "space_group": "Fm-3m", "property": "plasma frequency and Fermi velocity", "method": {"name": "r²SCAN", "program": "The DFT code and BoltzTraP2 26.3.1", "known_error": "In our tests on 28 metals, its plasma frequencies missed the measured ones by 13% in the median and were mostly too high, most of all in the magnets Fe and FeSn, at 1.7 and 2.6 times the measured."}, "notes": ["BoltzTraP2 interpolated the bands from 560 irreducible k-points. The sums over the Fermi surface are at 300 K, without spin–orbit coupling. The plasma frequency is Drude's, unscreened. All electrons are taken to have one mean free path λ, which isn't calculated. Correlations that make electrons heavier are left out."], "structure": {"cell": {"a": 6.88}, "sites": [["Y", "8c", 0.25, 0.25, 0.25], ["Ru", "4a", 0, 0, 0], ["Pd", "4b", 0.5, 0.5, 0.5]], "relaxed_in": "r²SCAN", "starting_structure": "a calculated one from the Open Quantum Materials Database"}, "values": {"plasma_frequency_eV": 4.08, "rms_fermi_velocity_1e5_m_per_s": 5.65, "resistivity_times_mean_free_path_1e-16_ohm_m2": 17.7}, "ground_state": {"method": "r²SCAN", "program": "dft", "energy_above_hull_meV_per_atom": 42, "magnetic_order": "none"}, "notes_on_the_results": {"notes": ["On their own k-mesh, these sums have 0.41 states per eV and atom at the Fermi level.", "The remaining notes are on the crystal's structure and ground state.", "The crystal lies 42 meV per atom above another structure of this formula, one from OQMD in space group P4/mmm."]}, "run_times": {"this_property": ["r²SCAN single point with band energies, 7 runs (4 atoms, 8×8×8 k-mesh): from 5 s (bands at 104 k-points) to 16 s (bands at 320 k-points) on 4 vCPUs, summing to 72 s.", "BoltzTraP2, band interpolation and Boltzmann transport, 4 runs (4 atoms, 4 bands): from 9 s (220 irreducible k-points) to 12 s (104 irreducible k-points) on 4 vCPUs (AMD EPYC), summing to 43 s.", "Together these used 7.7 vCPU-minutes."]}}